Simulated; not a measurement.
{"formula": "Ca5In2P6", "space_group": "Pbam", "property": "relaxed structure and formation energy", "method": {"name": "r²SCAN", "program": "dft", "known_error": "On compounds other than oxides and halides in our tests, it missed measured formation enthalpies by 0.06 eV per atom and volumes by 1.6% on average. Its competing phases and elements may have used any of our builds. Put on one zero, their energies agreed within 0.13 meV per atom in nine of ten, but about one magnetic run in fifty ended in another state."}, "notes": ["A learned potential took the relaxation's first steps, and DFT finished it. No distortion of lower symmetry was looked for, except any that an order of spins or orbitals brings, so the crystal may be unstable against one.", "The hull is built from a list of measured and predicted phases of these elements, in the same method. Most of those were relaxed by a learned potential and then loosely by DFT, which in a few left the potential's cell as it was.", "A label such as Ca1 counts that element's sites, in the structure's order.", "Our list of phases has no other structure of this formula, so none was compared."], "values": {"formation_energy_eV_per_atom": -1.092, "energy_above_hull_meV_per_atom": 6, "cohesive_energy_eV_per_atom": 3.82, "band_gap_eV": 0.79, "gap_is_direct": true, "least_direct_gap_eV": 0.79, "density_g_per_cm3": 3.36, "volume_Å3_per_atom": 23.4, "magnetic_order": "none", "dimensions_of_bonding": 3, "is_polar": false, "nearest_neighbours_Å": {"P–P": 2.26, "In–P": 2.53, "Ca–P": 2.89}, "neighbours": {"Ca1": "6 P (2 at 2.89 and 4 at 2.98 Å) [CaP₆ octahedron]", "Ca2": "6 P (3 at 2.97, 1 at 2.98 and 2 at 3.06 Å) [CaP₆ octahedron, angles 86 to 93°]", "Ca3": "7 P at 2.98 to 3.25 Å", "In": "4 P (2 at 2.53, 1 at 2.54 and 1 at 2.75 Å) [InP₄ tetrahedron, angles 105 to 111°]", "P1": "2 In at 2.53 Å (110° apart) and 4 Ca at 2.89 to 2.99 Å", "P2": "1 P at 2.26 Å, 1 In at 2.75 Å and 6 Ca (2 at 2.98, 2 at 3.06 and 2 at 3.25 Å)", "P3": "1 In at 2.54 Å and 6 Ca (2 at 2.97, 2 at 2.98 and 2 at 3.03 Å)"}, "shortest_distances_of_other_pairs_Å": {"Ca–In": 3.39, "Ca–Ca": 3.44}, "lowest_mixture_of_other_formulas": [{"formula": "Ca3In2P4", "space_group": "Pnnm", "share_of_atoms": 0.692, "formation_energy_eV_per_atom": -1.016, "structure_is_by_analogy": true}, {"formula": "CaP", "space_group": "P-62m", "share_of_atoms": 0.308, "formation_energy_eV_per_atom": -1.283, "structure_is_from": "the Materials Project"}], "energy_above_that_mixture_meV_per_atom": 6}, "structure": {"cell": {"a": 11.22, "b": 13.04, "c": 4.158}, "sites": [["Ca", "2a", 0, 0, 0], ["Ca", "4g", 0.0883, 0.2528, 0], ["Ca", "4g", 0.1809, 0.5101, 0], ["In", "4h", 0.1667, 0.7154, 0.5], ["P", "4g", 0.1602, 0.826, 0], ["P", "4h", 0.0248, 0.4159, 0.5], ["P", "4h", 0.1518, 0.0991, 0.5]], "relaxed_in": "r²SCAN", "before_relaxation": {"source": "a calculated one from the Alexandria database", "space_group": "Pbam", "cell": {"a": 11.241, "b": 13.082, "c": 4.176}, "sites": [["Ca", "2a", 0, 0, 0], ["Ca", "4g", 0.088, 0.2529, 0], ["Ca", "4g", 0.1805, 0.511, 0], ["In", "4h", 0.1666, 0.7159, 0.5], ["P", "4g", 0.1607, 0.8273, 0], ["P", "4h", 0.026, 0.416, 0.5], ["P", "4h", 0.151, 0.0988, 0.5]]}}, "notes_on_the_results": {"notes": ["Through its 6 P, Ca1 shares faces with 4 Ca, edges with 2 Ca, and corners with 10 Ca (Ca–P–Ca 130 to 147°) and 8 In. Through its 6 P, Ca2 shares faces with 2 Ca, edges with 4 Ca and 4 In, and corners with 12 Ca (Ca–P–Ca 129 to 152°). Through its 7 P, Ca3 shares faces with 5 Ca, edges with 4 Ca and 2 In, and corners with 9 Ca and 4 In. Through its 4 P, In shares edges with 6 Ca, and corners with 8 Ca and 2 In (In–P–In 110°).", "The formation energy is relative to fcc Ca, tetragonal In and black P (measured enthalpies usually start from red P or else from white P, which lies higher).", "The relaxed crystal is itself among the listed phases, one built by analogy with a form of Ca₅In₂Sb₆.", "No moments survive from a start with parallel spins.", "The band gap is direct, at a point near k = (0, 0.44, 0). The valence bands are as high at the zone-boundary point k = (0.5, 0.5, 0), to within 0.01 eV. Here k is in the reciprocal axes of the conventional cell.", "At its size, the gap in r²SCAN is typically 20 to 40% too narrow, by our tests, and can be under half the real one."]}, "run_times": {"relaxation_and_ground_state": ["The learned potential PET-MAD, first guess at the structure, which DFT may not use (26 atoms): 9 s on 4 vCPUs (Intel Xeon).", "r²SCAN single point (26 atoms, 20 k-points, spin-polarised): 37 s on 4 vCPUs (AMD EPYC).", "r²SCAN single point (26 atoms, 72 k-points): 13 s on 16 vCPUs (AMD EPYC).", "r²SCAN relaxation, 2 runs (26 atoms): 12 s (40 k-points, 2 steps) and 15 s (20 k-points, 6 steps) on 16 vCPUs (AMD EPYC).", "r²SCAN single point with band energies, 4 runs (26 atoms, 40 k-points): from 13 s (bands at 7 k-points) to 29 s (bands at 78 k-points) on 16 vCPUs (AMD EPYC), summing to 84 s.", "Together these used 36 vCPU-minutes."]}}